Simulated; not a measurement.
{"title": "The residual resistivity of Ir (fcc) with N between the sites, 12.0 for each 100 of all its sites", "composition, at.%": {"Ir": 89.3, "N": 10.7}, "the perfect crystal": "Ir (fcc), Fm-3m (225)", "series": ["The residual resistivity of Ir (fcc) with N between the sites", "The residual resistivity of Ir (fcc) with defects, about 12 for each 100 of all the crystal's sites", "The residual resistivity of conductors with N between the sites, about 12 for each 100 of all the crystal's sites"], "method": "The Kubo–Greenwood formula, summed by our own script on the levels and velocities of plane-wave PAW DFT in VASP 6.6.1, in r²SCAN, PBEsol and LDA, all on structures that PBEsol relaxed at 520 eV on 2×2×2 k-points. Each method has one self-consistent run on each cell, on 8 other inequivalent k-points, at 400 eV, with a Gaussian smearing of 0.1 eV and the PBE PAW datasets N and Ir. The runs have no spin, and no moments were tried. A periodic cell conducts perfectly by itself, so each one's conductivity, as a mean over directions, was summed with an added scattering rate η of 0.1 to 0.5 eV (a Lorentzian's half width), and fitted to 1/(ρ + aη) + cη. The result is the cells' mean ρ, and the extrapolation is our own. The atoms are at rest, so it leaves out phonons, as well as grain boundaries, surfaces, spin–orbit coupling and localisation beyond the cell.", "structures found by": "Three supercells of different shapes each had 208 Ir sites. In each, 25 N atoms were put at random, but at least 2.45 Å apart, on images of one place. That place is the lowest that the learned potential PET-MAD found for a lone one, by relaxing it from 3 holes and points between neighbours. Each cell was shaken and relaxed on PET-MAD, and PBEsol then relaxed its atoms and its cell. The disorder is frozen in, and wasn't annealed. We didn't calculate whether the crystal would hold so much, or would hold it in this form, so a real film may instead have other defects, clusters or a second phase.", "our tests": "We compared about 680 of our results with about 3 defects for each 100 sites, in PBEsol, with the dilute limit by another method and program, which they needn't match exactly. In hosts with ample carriers, about 530 defects with no spin gave a median of 0.99 times that limit, with four fifths between 0.78 and 1.22 times, and all between 0.3 and 2.5. Another 70 weak scatterers, whose limit is under 5 µΩ·cm, gave 0.8 to 2.3 times, and 34 that were run with spin 0.2 to 1.9. In semimetals and other hosts with few carriers, 46 gave 0.1 to 3.3 times. That leaves out the cases that we call unresolved and ten whose guests lay in another place, and no larger amount was compared. The functionals share these errors, so their spread is no bound on them.", "lab check": "This method narrowly passed its lab check on crystals. r²SCAN (or PBEsol, for three with moments) was off by a factor of 1.32 on average, where our limit for passing is 1.35, against the measured residual resistivities of 21 crystals with 2 to 26% of vacancies or solutes. It gave 0.6 to 1.3 times the measured value, but 3.5 times for one nitride whose perfect crystal is unstable. It put in the right order all ten pairs that differ only in amount, and whose measured values differ by over 20%. None had interstitials or exchanged atoms, and none was of NiAl, TiN, Ru, Mo, Rh or Ir.", "results": {"r²SCAN": {"the residual resistivity, in µΩ·cm": 47.7, "the same from each cell alone, µΩ·cm": [46.7, 45.9, 50.5], "the same from η of 0.2 to 0.6 eV, µΩ·cm": 48.2, "the same for the perfect crystal, which should give zero, µΩ·cm": 0.1, "states at the Fermi level, per eV and atom": 0.86, "the perfect crystal's states there": 0.81}, "PBEsol": {"the residual resistivity, in µΩ·cm": 46.7, "the same from each cell alone, µΩ·cm": [46.2, 44.8, 49.1], "the same from η of 0.2 to 0.6 eV, µΩ·cm": 47.3, "the same for the perfect crystal, which should give zero, µΩ·cm": 0.1, "states at the Fermi level, per eV and atom": 0.91, "the perfect crystal's states there": 0.84}, "LDA": {"the residual resistivity, in µΩ·cm": 46.2, "the same from each cell alone, µΩ·cm": [45.7, 44.4, 48.6], "the same from η of 0.2 to 0.6 eV, µΩ·cm": 46.8, "the same for the perfect crystal, which should give zero, µΩ·cm": 0.1, "states at the Fermi level, per eV and atom": 0.91, "the perfect crystal's states there": 0.84}}, "the methods' range, as % of their mean": 3, "the resistivity over the number of defects for each 100 of all the sites, µΩ·cm": {"r²SCAN": 4.0, "PBEsol": 3.9, "LDA": 3.8}, "the relaxed cells, in PBEsol": {"density, g/cm³": 21.1, "the perfect crystal's density, g/cm³": 22.6, "swelling over the perfect crystal with as many sites, % by volume (unsure by 0.5 points or more)": 8.5, "a guest's mean number of host atoms within 1.25 times its distance from the second nearest": {"Ir": 4.0}, "the largest principal strain of any cell against the perfect crystal, at equal volumes, % (unsure by up to 2 points)": 0.5, "rms move of the atoms from their sites, Å": 0.19, "shortest and typical distance from an atom of the first element to the nearest of the second, Å": {"N–N": [2.6, 3.06], "N–Ir": [1.86, 1.93], "Ir–Ir": [2.5, 2.61]}}, "the first cell": {"vectors, Å": [[3.908, -9.837, 9.814], [3.955, -7.884, -11.809], [13.82, 5.936, -0.023]], "atoms, Å": [["N", 14.76, -8.81, 0.89], ["N", 2.97, -4.65, -6.91], ["N", 12.89, 3.02, -0.97], ["N", 14.77, -4.73, 4.85], ["N", 14.68, -10.78, -2.96], ["N", 8.91, -6.95, -4.82], ["N", 8.85, -4.87, -0.93], ["N", 4.92, -2.94, -5.01], ["N", 8.91, -14.87, 0.85], ["N", 16.56, -10.91, 0.95], ["N", 4.9, -10.73, 2.97], ["N", 10.63, 0.89, -0.99], ["N", 16.71, -4.79, 6.82], ["N", 12.94, -1.02, -0.89], ["N", 12.74, -2.99, -6.87], ["N", 10.92, -1.0, -3.0], ["N", 10.85, -8.83, -4.93], ["N", 6.94, -8.91, -6.92], ["N", 16.88, -3.04, -6.97], ["N", 5.11, -9.02, -2.88], ["N", 14.65, -8.9, 4.96], ["N", 18.85, -8.74, 1.03], ["N", 6.89, -14.8, -2.96], ["N", 8.89, -4.86, 4.87], ["N", 16.78, -0.78, -5.0], ["Ir", 17.75, -3.96, -9.92], ["Ir", 17.74, -5.97, -7.9], ["Ir", 17.74, -7.85, -5.96], ["Ir", 15.83, -11.95, -3.99], ["Ir", 17.68, -9.72, -3.95], ["Ir", 19.61, -7.74, -4.12], ["Ir", 15.62, -13.8, -2.03], ["Ir", 17.58, -11.82, -1.95], ["Ir", 19.53, -9.96, -1.91], ["Ir", 11.76, -5.95, -9.86], ["Ir", 13.67, -3.93, -9.81], ["Ir", 15.85, -2.07, -9.88], ["Ir", 5.88, -1.99, 3.81], ["Ir", 11.84, -7.87, -7.93], ["Ir", 13.73, -5.92, -7.89], ["Ir", 15.67, -4.13, -8.04], ["Ir", 9.92, -11.88, -5.98], ["Ir", 11.92, -9.96, -6.1], ["Ir", 13.79, -7.8, -5.97], ["Ir", 15.8, -5.94, -5.93], ["Ir", 17.94, -4.13, -5.8], ["Ir", 9.86, -13.81, -3.97], ["Ir", 11.79, -11.8, -4.01], ["Ir", 13.63, -9.63, -4.1], ["Ir", 15.75, -7.84, -3.97], ["Ir", 17.72, -5.93, -3.92], ["Ir", 9.85, -15.77, -2.06], ["Ir", 11.78, -13.86, -2.12], ["Ir", 13.51, -11.95, -1.94], ["Ir", 15.85, -9.64, -1.91], ["Ir", 17.83, -7.8, -2.01], ["Ir", 15.47, -12.0, -0.19], ["Ir", 17.7, -9.79, -0.12], ["Ir", 6.13, -13.62, -0.16], ["Ir", 5.95, -7.94, -9.99], ["Ir", 7.88, -5.94, -9.96], ["Ir", 9.75, -4.02, -9.94], ["Ir", 5.8, -10.04, -8.03], ["Ir", 7.98, -7.86, -8.18], ["Ir", 9.81, -5.93, -8.02], ["Ir", 11.61, -4.07, -8.03], ["Ir", 14.06, -2.02, -7.95], ["Ir", 15.97, -0.27, -7.83], ["Ir", 5.98, -11.91, -6.01], ["Ir", 8.07, -10.06, -5.86], ["Ir", 9.82, -7.87, -6.27], ["Ir", 11.76, -5.93, -5.96], ["Ir", 13.9, -4.13, -5.77], ["Ir", 15.62, -2.05, -5.86], ["Ir", 7.96, -11.95, -3.98], ["Ir", 9.74, -9.98, -3.83], ["Ir", 11.94, -7.68, -3.78], ["Ir", 13.84, -5.92, -3.92], ["Ir", 15.77, -4.03, -3.9], ["Ir", 8.07, -13.66, -1.9], ["Ir", 9.93, -11.79, -2.0], ["Ir", 11.79, -9.78, -2.03], ["Ir", 13.83, -7.82, -1.93], ["Ir", 15.78, -5.93, -2.03], ["Ir", 17.65, -4.06, -1.86], ["Ir", 7.72, -15.93, -0.23], ["Ir", 10.05, -13.69, -0.18], ["Ir", 11.77, -11.76, 0.02], ["Ir", 13.65, -9.96, -0.19], ["Ir", 15.96, -7.67, -0.12], ["Ir", 17.83, -5.85, -0.01], ["Ir", 13.74, -11.82, 1.9], ["Ir", 15.7, -9.8, 2.27], ["Ir", 17.64, -7.64, 2.1], ["Ir", 4.19, -7.86, -8.07], ["Ir", 6.15, -6.09, -7.84], ["Ir", 7.96, -3.92, -7.95], ["Ir", 5.81, -7.87, -5.71], ["Ir", 7.89, -5.81, -6.0], ["Ir", 9.87, -3.94, -5.91], ["Ir", 11.7, -1.85, -5.7], ["Ir", 13.95, 0.03, -5.98], ["Ir", 6.13, -10.12, -4.08], ["Ir", 7.74, -8.07, -3.81], ["Ir", 10.04, -5.78, -3.81], ["Ir", 11.9, -3.96, -3.96], ["Ir", 13.86, -2.04, -3.87], ["Ir", 15.68, 0.24, -3.83], ["Ir", 5.96, -11.79, -2.01], ["Ir", 7.93, -9.82, -1.94], ["Ir", 9.86, -7.85, -1.98], ["Ir", 11.89, -5.85, -1.9], ["Ir", 13.9, -3.99, -1.97], ["Ir", 15.76, -1.96, -1.92], ["Ir", 7.93, -11.66, -0.13], ["Ir", 9.88, -9.79, -0.06], ["Ir", 11.87, -7.87, -0.05], ["Ir", 13.83, -5.86, 0.02], ["Ir", 15.77, -4.03, -0.04], ["Ir", 8.01, -13.42, 1.77], ["Ir", 9.87, -11.65, 1.92], ["Ir", 11.79, -9.82, 1.87], ["Ir", 13.62, -7.73, 2.04], ["Ir", 15.72, -5.8, 1.98], ["Ir", 17.65, -3.71, 1.76], ["Ir", 13.56, -9.99, 3.8], ["Ir", 15.75, -7.71, 3.86], ["Ir", 17.53, -5.87, 4.08], ["Ir", 4.25, -5.82, -6.05], ["Ir", 6.09, -4.0, -6.15], ["Ir", 7.82, -1.98, -5.99], ["Ir", 3.78, -8.04, -3.86], ["Ir", 5.88, -5.92, -3.94], ["Ir", 7.8, -3.95, -3.98], ["Ir", 9.63, -2.04, -4.07], ["Ir", 12.25, 0.07, -3.96], ["Ir", 13.89, 2.14, -3.84], ["Ir", 6.03, -7.76, -1.78], ["Ir", 7.8, -5.97, -2.12], ["Ir", 9.92, -3.8, -2.12], ["Ir", 11.93, -2.27, -1.94], ["Ir", 13.99, 0.2, -1.96], ["Ir", 5.95, -9.79, -0.02], ["Ir", 7.94, -7.82, 0.0], ["Ir", 10.0, -6.02, 0.11], ["Ir", 11.84, -3.97, 0.07], ["Ir", 14.04, -2.13, 0.22], ["Ir", 15.88, 0.02, -0.03], ["Ir", 5.99, -11.8, 1.78], ["Ir", 7.91, -9.74, 1.87], ["Ir", 9.86, -7.9, 1.93], ["Ir", 11.84, -5.85, 1.94], ["Ir", 13.74, -3.96, 2.02], ["Ir", 15.88, -1.78, 1.96], ["Ir", 7.74, -11.58, 3.74], ["Ir", 9.79, -9.8, 3.87], ["Ir", 11.76, -7.92, 3.93], ["Ir", 13.59, -5.95, 3.88], ["Ir", 15.92, -3.65, 3.74], ["Ir", 13.51, -7.8, 6.06], ["Ir", 15.61, -6.11, 5.92], ["Ir", 4.04, -9.64, 5.69], ["Ir", 19.54, -7.57, 4.04], ["Ir", 3.85, -4.02, -3.81], ["Ir", 6.01, -1.86, -3.82], ["Ir", 11.67, -9.8, 5.74], ["Ir", 3.95, -5.95, -1.95], ["Ir", 5.89, -3.98, -1.98], ["Ir", 7.77, -2.08, -1.88], ["Ir", 9.42, -0.14, -2.09], ["Ir", 11.82, 1.89, -2.11], ["Ir", 14.18, 4.06, -2.01], ["Ir", 3.98, -7.82, -0.03], ["Ir", 5.9, -5.84, 0.01], ["Ir", 7.72, -3.78, 0.17], ["Ir", 9.87, -1.95, -0.02], ["Ir", 11.79, 0.0, 0.25], ["Ir", 13.94, 1.83, 0.17], ["Ir", 5.95, -7.81, 1.92], ["Ir", 7.9, -5.89, 1.93], ["Ir", 9.86, -3.91, 1.94], ["Ir", 11.83, -1.97, 2.01], ["Ir", 13.83, -0.03, 2.04], ["Ir", 6.07, -9.6, 4.01], ["Ir", 7.95, -7.79, 3.88], ["Ir", 10.0, -6.0, 3.76], ["Ir", 11.8, -3.89, 3.94], ["Ir", 13.79, -1.92, 3.94], ["Ir", 15.81, 0.01, 3.91], ["Ir", 6.0, -11.67, 5.88], ["Ir", 7.94, -9.78, 5.9], ["Ir", 9.84, -7.86, 5.86], ["Ir", 11.74, -5.86, 5.87], ["Ir", 13.63, -3.7, 6.01], ["Ir", 15.78, -1.92, 5.86], ["Ir", 11.68, -7.84, 7.87], ["Ir", 13.71, -5.91, 7.92], ["Ir", 15.52, -3.79, 7.98], ["Ir", 2.03, -3.89, -1.89], ["Ir", 3.97, -1.94, -1.97], ["Ir", 5.93, 0.03, -1.95], ["Ir", 3.95, -3.93, -0.05], ["Ir", 5.85, -1.94, -0.02], ["Ir", 7.83, 0.01, -0.01], ["Ir", 9.63, 2.12, 0.13], ["Ir", 11.63, 4.05, 0.09], ["Ir", 3.99, -5.86, 1.94], ["Ir", 5.83, -3.93, 1.95], ["Ir", 7.9, -1.86, 1.93], ["Ir", 9.8, 0.02, 1.98], ["Ir", 11.84, 1.95, 1.97], ["Ir", 4.01, -7.75, 3.87], ["Ir", 5.96, -5.88, 3.89], ["Ir", 7.76, -3.8, 3.71], ["Ir", 9.86, -1.93, 3.88], ["Ir", 11.79, 0.02, 3.91], ["Ir", 5.98, -7.81, 5.87], ["Ir", 7.8, -5.99, 6.0], ["Ir", 9.99, -3.75, 6.01], ["Ir", 11.79, -1.83, 5.84], ["Ir", 6.01, -9.78, 7.83], ["Ir", 7.91, -7.88, 7.85], ["Ir", 9.8, -5.88, 7.81], ["Ir", 2.04, -1.99, 0.01], ["Ir", 3.95, -0.02, -0.04], ["Ir", 5.87, 1.94, -0.03], ["Ir", 2.01, -4.0, 1.96], ["Ir", 3.93, -2.02, 1.92], ["Ir", 5.92, -0.02, 1.87], ["Ir", 3.96, -3.97, 3.9], ["Ir", 3.98, -5.92, 5.85], ["Ir", 4.07, -7.99, 7.7], ["Ir", 13.81, 5.86, -0.11]]}, "run_times": ["relaxations with the learned potential PET-MAD, and not DFT, 5 runs (59 to 233 atoms): 23 to 97 s each on 4 vCPUs (AMD EPYC, Intel Xeon).", "PBEsol relaxation, in VASP, 4 runs (208 to 233 atoms): 2,159 to 17,157 s each on 32 vCPUs (AMD EPYC).", "r²SCAN single point with optical matrix elements, in VASP, 6 runs (208 to 233 atoms): 3,847 to 9,893 s each on 32 vCPUs (AMD EPYC, Intel Xeon).", "PBEsol single point with optical matrix elements, in VASP, 6 runs (208 to 233 atoms): 3,660 to 12,223 s each on 32 vCPUs (AMD EPYC).", "LDA single point with optical matrix elements, in VASP, 6 runs (208 to 233 atoms): 3,058 to 8,116 s each on 32 vCPUs (AMD EPYC, Intel Xeon)."]}